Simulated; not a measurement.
{"formula": "Ra3SiO5", "space_group": "I4/mcm", "property": "refractive index and optical absorption", "method": {"name": "r²SCAN by independent particles, moved to HSE06's gap, without excitons, local fields, phonons or spin–orbit coupling", "program": "our DFT code", "known_error": "In our tests on 54 crystals with direct gaps over 1.2 eV, it missed the refractive index measured below the gap by 3% on average, while Abbe numbers were about a quarter too high, and absorption near the edge was often only half the measured."}, "notes": ["The remaining notes are on the crystal's structure and ground state.", "Nearly all the compounds of Ra from which the hull is built are copies of like elements' compounds, so a missing competing phase is likelier than usual.", "The gap in r²SCAN is typically 20 to 30% too narrow, by our tests.", "With spin–orbit coupling a gap in r²SCAN is usually too narrow, so it needn't be nearer the real one than the gap without."], "caution": "Some of these results are doubtful; see the notes after them.", "structure": {"cell": {"a": 7.53, "c": 11.493}, "sites": [["Ra", "4a", 0, 0, 0.25], ["Ra", "8h", 0.1834, 0.6834, 0], ["Si", "4b", 0, 0.5, 0.25], ["O", "4c", 0, 0, 0], ["O", "16l", 0.1241, 0.6241, 0.3353]], "relaxed_in": "r²SCAN", "starting_structure": "a guess, made by putting other elements into another crystal's structure, with its cell estimated from like compounds, by learned potentials and a fit to DFT's volumes"}, "values": {"refractive_index_at_long_wavelengths": 1.87, "electronic_permittivity": 3.51, "refractive_index_at_589_nm": 1.9, "birefringence_at_long_wavelengths": 0.004, "birefringence_at_589_nm": 0.005, "abbe_number": 46, "onset_of_direct_absorption_at_1_per_μm_eV": 5.18, "onset_above_band_gap_eV": 0.59, "onset_of_direct_absorption_at_10_per_μm_eV": 6.5, "direct_absorption_at_589_nm_per_μm": 0, "efficiency_of_an_ideal_solar_cell_0.5_μm_thick_by_direct_absorption_percent": 0.0}, "ground_state": {"method": "r²SCAN", "program": "our DFT code", "energy_above_hull_meV_per_atom": 0, "magnetic_order": "none"}, "notes_on_the_results": {"notes": ["Every transition is moved up by 0.74 eV, which makes the least direct gap 4.59 eV, as in HSE06. That is also its band gap.", "The transition across r²SCAN's least direct gap, at Γ, is weak: its Kane energy 2|p|²/m is 0.60 eV, as a mean over polarisations (0.90 across c and 0.00 along c). That is summed over the 2 transitions within about 0.03 eV of the lowest. The first transition at that point whose mean Kane energy is 1 eV or more lies 1.45 eV higher.", "Direct absorption that is under 1 per μm, but can still matter in a thick piece, begins at the least direct gap of 4.59 eV.", "The polarisations' onsets lie close together: their spread, from where one reaches 1 per μm to where all do, is 0.01 eV.", "Up to 12 eV, the mean ε₂, smoothed by 0.1 eV, has a peak of 4.8 at 8.3 eV.", "Spin–orbit coupling, which is left out, narrows the least direct gap by 0.12 eV, and may move the onsets by as much.", "The onsets share the error of HSE06's gap. In our tests on crystals other than halides to which it gave 4 to 6 eV, HSE06 missed 14 measured band gaps by 0.4 eV on average, nearly always too narrow, and 28 edges of absorption by as much, either way.", "The remaining notes are on the crystal's structure and ground state.", "Only estimates put some other structures of this formula higher, so one may still be lower. They rest on stored DFT results in VASP's r²SCAN, shifted by a fit to the scale of our DFT code's r²SCAN. Only the shift depends on structures that a learned potential relaxed."]}, "run_times": {"this_property": ["Our DFT code, HSE06 single point with band energies (18 atoms, 16 k-points, bands at 1 k-point): 14 s on 32 vCPUs (Intel Xeon).", "Our DFT code, r²SCAN single point with independent-particle optics, 2 runs (18 atoms, 75 k-points): 50 s (1 k-point for the optics, 65 empty bands) and 9.9 min (95 empty bands, k·p interpolation between the k-points) on 4 vCPUs (Intel Xeon).", "Together these used 50 vCPU-minutes."]}}